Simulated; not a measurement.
{"material": "amorphous SiO₂/largely crystalline HfO₂ with an oxide layer of 75% Pb and 25% Cs", "family": "dipole layers between amorphous silica and largely crystalline hafnia", "design": {"dopant": "Cs", "codopant": "Pb", "share": 75}, "added_cations_1e14_per_cm2": {"Cs": 1.81, "Pb": 5.44}, "method": "Learned potentials made this structure. NEP89 quenched the two films, and PET-MAD relaxed them, and then, with every mass set to 25 u, melted the middle of the stack at 5000 K, held it at 3200 K for 4.5 ps, cooled it to 1400 K in 9 ps and then to 100 K, and relaxed it. r²SCAN at 500 eV (PAW, Γ point, dipole correction) then relaxed it for up to 12 steps, towards 0.12 eV/Å. Atoms tagged 0 stayed where the potentials put them, and those tagged 2 moved as one body. The undoped stacks' and crystalline oxides' values were calculated beforehand in the DFT code, with the same PAW files. A threshold shift is the vacuum step of a blank, which is the same stack with a layer of HfO₂, less this stack's.", "check_against_measurements": "This method missed its check: for six elements, differences between mean shifts were 0.32 V off, where 0.25 was allowed and predicting no change gives 0.44. That supports a large change's direction, and not its size. The other quantities are unchecked. No measured shift was compared for Cs. No measured shift was compared for Pb.", "limits": "There is no silicon channel, gate metal or fixed charge, and the layer was put at the interface by hand. The potentials have no explicit long-range electrostatics. PET-MAD's energies favour large dipoles more than r²SCAN's do, so it probably exaggerates differences between layers. The slab's free faces can set its gap. The melt's height is fixed by an assumed volume for each oxide, which the added thickness mostly repeats.", "note": "This is one small glass. Its step scatters from glass to glass by 0.6 to 1.2 V, depending on the layer, so only the mean of many is a prediction. A state's shares are as the DFT code divides it among the atoms, and another division would give other shares.", "zero_of_the_shifts": "The blank only adds HfO₂ to HfO₂, which should shift nothing, yet its vacuum step lies 0.26 ± 0.05 V from that of the stack with no layer, for an unknown cause. So the zero of these shifts is unsure by about that much, and those from the blank were mostly more negative than the measured ones.", "threshold_shift_of_all_cells_V": {"mean": -1.32, "standard_error": 0.08, "cells": 127, "mean_from_the_stack_with_no_layer": -1.052}, "r2SCAN": {"vacuum_step_hafnia_less_silica_eV": 0.738, "slab_gap_eV": 3.081, "highest_filled_state_shares": {"O": 0.95, "Si": 0.0, "Hf": 0.05, "Pb": 0.0, "Cs": 0.0}, "lowest_empty_state_shares": {"O": 0.49, "Si": 0.06, "Hf": 0.05, "Pb": 0.38, "Cs": 0.02}, "threshold_shift_V": -2.153, "largest_force_left_eV_per_angstrom": 0.078, "dopants": {"Cs": {"effective_coordination_number": 5.27, "oxygen_bond_angstrom": 3.309, "share_of_its_oxygens_on_Si": 0.57, "share_of_its_oxygens_on_Hf": 0.43}, "Pb": {"effective_coordination_number": 2.82, "oxygen_bond_angstrom": 2.277, "share_of_its_oxygens_on_Si": 0.31, "share_of_its_oxygens_on_Hf": 0.69}}, "Si_O_Si_bridges": 46, "oxygens_on_one_Si": 4, "O_O_bonds": 0}, "structure_from_the_learned_potentials": {"cell_angstrom": [10.5, 10.5, 30.0], "elements": "O O O O O Si Si O Si Si Si O Si Si O O O Si O Si Si O O Si Si Si O O O O O Si O O O O O O O O Si O O O Si O O O O O O O O Si O O O Si Si O Si Si Si O Si O Si O O O O O Hf O O O Hf O Hf O O O O O O O Hf O O O Hf Hf O O O O Hf O O O O O O Hf Hf O Hf O Hf O O Hf O O Hf Hf O O Hf O Hf O Hf O Hf O Hf O O Hf O Hf O O Hf O O O O O O O Hf Hf O O Pb O O Pb Pb Pb Pb Cs Cs O Pb O O", "tags": "101011000000111100101101001100010011001110100001010111001011010010110110211222221212112212212221212111111112222111222112211211122212121221211211111111111111111", "positions_angstrom": [[9.809, 7.214, 10.511], [6.463, 9.793, 5.304], [8.421, 5.836, 12.262], [7.145, 3.904, 5.685], [5.879, 5.002, 12.452], [9.302, 0.719, 9.031], [5.062, 9.721, 6.142], [4.737, 3.018, 6.228], [2.286, 0.317, 6.222], [1.471, 7.931, 7.491], [6.609, 5.971, 8.577], [3.157, 4.156, 7.958], [2.252, 5.618, 11.852], [9.723, 5.776, 11.252], [1.247, 8.194, 9.088], [3.213, 4.414, 12.435], [5.326, 6.929, 8.203], [5.747, 4.28, 6.42], [1.076, 8.573, 14.285], [3.699, 2.698, 7.418], [0.179, 8.578, 10.234], [4.932, 2.88, 11.156], [3.79, 0.089, 5.586], [4.739, 3.826, 12.486], [8.681, 3.822, 6.253], [6.807, 9.943, 8.571], [9.763, 9.858, 9.776], [4.184, 8.578, 10.877], [4.597, 8.189, 6.032], [6.177, 4.528, 7.971], [0.676, 4.201, 8.597], [3.902, 2.124, 10.147], [8.748, 3.639, 7.873], [8.982, 10.395, 5.365], [0.598, 5.333, 12.009], [6.786, 5.884, 10.156], [1.889, 9.407, 6.933], [8.011, 6.479, 7.856], [9.771, 2.097, 9.779], [7.657, 0.759, 9.046], [2.168, 4.274, 9.23], [4.516, 2.015, 8.637], [4.956, 3.0, 13.841], [9.978, 0.842, 7.581], [9.97, 1.032, 5.965], [5.452, 10.163, 7.681], [8.366, 7.775, 5.542], [2.481, 2.925, 10.095], [2.732, 6.909, 7.238], [0.833, 8.998, 11.627], [0.962, 0.732, 5.358], [2.863, 9.912, 12.936], [3.502, 0.673, 10.716], [1.187, 9.666, 13.081], [9.45, 2.54, 5.606], [2.49, 1.681, 7.095], [6.448, 7.565, 12.098], [7.912, 9.303, 5.883], [5.785, 8.733, 11.219], [6.634, 9.024, 9.885], [9.066, 6.73, 6.597], [6.88, 6.042, 11.752], [4.341, 6.862, 6.893], [4.889, 5.607, 5.988], [3.885, 9.973, 11.704], [9.337, 5.275, 5.915], [9.763, 3.597, 9.111], [5.503, 10.081, 12.151], [0.046, 7.358, 6.927], [2.417, 5.546, 10.202], [9.265, 4.563, 10.292], [7.828, 9.237, 7.517], [9.492, 9.441, 23.156], [9.682, 7.975, 18.868], [3.197, 3.373, 18.451], [0.105, 0.691, 22.876], [6.824, 7.69, 24.247], [5.672, 2.441, 24.686], [4.233, 2.439, 23.167], [2.864, 9.432, 24.629], [3.01, 0.721, 15.698], [0.42, 5.941, 24.692], [9.38, 9.498, 21.009], [5.673, 5.944, 24.686], [7.893, 4.82, 16.311], [3.959, 5.971, 21.116], [6.824, 4.191, 24.252], [2.863, 5.935, 24.64], [6.898, 9.313, 20.194], [0.106, 4.189, 22.88], [9.489, 2.441, 23.159], [0.713, 6.794, 19.663], [2.827, 0.689, 22.681], [5.353, 4.189, 22.87], [2.864, 2.431, 24.645], [7.046, 5.98, 20.886], [9.491, 5.941, 23.155], [3.772, 2.31, 20.918], [0.42, 2.438, 24.696], [1.023, 1.083, 19.977], [8.512, 3.912, 19.005], [2.597, 3.319, 16.002], [7.254, 7.084, 18.585], [2.244, 1.481, 17.282], [1.739, 4.69, 17.362], [5.36, 4.156, 19.759], [7.91, 0.482, 20.597], [5.354, 7.687, 22.861], [4.235, 5.937, 23.166], [2.83, 7.677, 22.68], [8.111, 2.444, 24.624], [8.107, 7.643, 20.411], [9.049, 2.445, 21.105], [0.582, 2.922, 17.638], [1.572, 7.686, 24.266], [1.571, 4.186, 24.272], [8.08, 4.191, 22.667], [1.543, 8.681, 19.821], [7.26, 4.074, 20.609], [8.08, 0.695, 22.667], [6.821, 0.691, 24.25], [9.758, 6.298, 20.933], [2.866, 0.471, 20.588], [8.111, 9.441, 24.617], [3.138, 4.341, 20.381], [4.08, 9.508, 21.048], [0.064, 9.864, 19.064], [2.828, 4.178, 22.688], [0.421, 9.438, 24.693], [4.237, 9.437, 23.158], [9.04, 0.817, 18.958], [1.573, 0.687, 24.268], [3.644, 0.748, 18.695], [0.108, 7.691, 22.872], [5.0, 2.351, 18.965], [5.673, 9.441, 24.68], [8.112, 5.945, 24.619], [2.487, 5.874, 18.918], [8.082, 7.689, 22.664], [8.905, 7.56, 16.095], [5.827, 2.478, 17.156], [5.351, 0.691, 22.865], [8.624, 6.25, 17.478], [10.318, 2.79, 19.566], [0.039, 5.679, 18.028], [0.915, 0.017, 17.446], [8.167, 2.798, 16.932], [1.731, 6.025, 15.826], [2.638, 6.906, 12.661], [4.646, 7.647, 19.834], [2.414, 1.958, 14.017], [3.036, 7.561, 14.745], [10.244, 6.705, 14.615], [6.737, 9.54, 16.898], [8.387, 1.824, 12.615], [0.474, 0.548, 13.351], [4.851, 4.069, 15.851], [1.119, 4.09, 20.254], [6.559, 1.936, 20.163]]}, "structure_after_r2SCAN": {"cell_angstrom": [10.5, 10.5, 30.0], "elements": "O O O O O Si Si O Si Si Si O Si Si O O O Si O Si Si O O Si Si Si O O O O O Si O O O O O O O O Si O O O Si O O O O O O O O Si O O O Si Si O Si Si Si O Si O Si O O O O O Hf O O O Hf O Hf O O O O O O O Hf O O O Hf Hf O O O O Hf O O O O O O Hf Hf O Hf O Hf O O Hf O O Hf Hf O O Hf O Hf O Hf O Hf O Hf O O Hf O Hf O O Hf O O O O O O O Hf Hf O O Pb O O Pb Pb Pb Pb Cs Cs O Pb O O", "tags": "101011000000111100101101001100010011001110100001010111001011010010110110211222221212112212212221212111111112222111222112211211122212121221211211111111111111111", "positions_angstrom": [[9.75, 7.252, 10.503], [6.463, 9.793, 5.304], [8.366, 5.854, 12.244], [7.145, 3.904, 5.685], [5.834, 4.979, 12.431], [9.295, 0.74, 9.033], [5.062, 9.721, 6.142], [4.737, 3.018, 6.228], [2.286, 0.317, 6.222], [1.471, 7.931, 7.491], [6.609, 5.971, 8.577], [3.157, 4.156, 7.958], [2.214, 5.684, 11.848], [9.68, 5.815, 11.254], [1.219, 8.197, 9.073], [3.157, 4.461, 12.396], [5.326, 6.929, 8.203], [5.747, 4.28, 6.42], [0.904, 8.686, 14.235], [3.699, 2.698, 7.418], [0.148, 8.59, 10.216], [4.881, 2.868, 11.191], [3.79, 0.089, 5.586], [4.658, 3.837, 12.511], [8.681, 3.822, 6.253], [6.807, 9.943, 8.571], [9.731, 9.866, 9.755], [4.109, 8.603, 10.858], [4.597, 8.189, 6.032], [6.177, 4.528, 7.971], [0.676, 4.201, 8.597], [3.88, 2.126, 10.15], [8.748, 3.639, 7.873], [8.982, 10.395, 5.365], [0.563, 5.405, 11.998], [6.768, 5.886, 10.15], [1.889, 9.407, 6.933], [8.011, 6.479, 7.856], [9.761, 2.116, 9.776], [7.649, 0.77, 9.025], [2.165, 4.288, 9.234], [4.516, 2.015, 8.637], [4.783, 3.049, 13.891], [9.978, 0.842, 7.581], [9.97, 1.032, 5.965], [5.452, 10.163, 7.681], [8.366, 7.775, 5.542], [2.466, 2.93, 10.078], [2.732, 6.909, 7.238], [0.838, 9.016, 11.577], [0.962, 0.732, 5.358], [2.778, 9.984, 12.933], [3.477, 0.668, 10.683], [1.096, 9.743, 13.025], [9.45, 2.54, 5.606], [2.49, 1.681, 7.095], [6.366, 7.558, 12.076], [7.912, 9.303, 5.883], [5.705, 8.737, 11.213], [6.588, 9.054, 9.898], [9.066, 6.73, 6.597], [6.822, 6.035, 11.751], [4.341, 6.862, 6.893], [4.889, 5.607, 5.988], [3.809, 9.987, 11.713], [9.337, 5.275, 5.915], [9.758, 3.617, 9.121], [5.431, 10.072, 12.165], [0.046, 7.358, 6.927], [2.388, 5.575, 10.187], [9.253, 4.605, 10.272], [7.828, 9.237, 7.517], [8.925, 9.727, 23.115], [9.134, 8.216, 18.796], [2.685, 3.642, 18.384], [-0.462, 0.977, 22.836], [6.256, 7.977, 24.206], [5.105, 2.727, 24.646], [3.665, 2.725, 23.126], [2.297, 9.718, 24.588], [2.523, 0.868, 15.679], [-0.147, 6.227, 24.651], [8.849, 9.773, 20.948], [5.105, 6.23, 24.646], [7.389, 5.125, 16.228], [3.405, 6.267, 21.064], [6.257, 4.478, 24.211], [2.296, 6.222, 24.599], [6.365, 9.589, 20.149], [-0.462, 4.475, 22.839], [8.922, 2.727, 23.118], [0.158, 7.015, 19.586], [2.26, 0.975, 22.64], [4.785, 4.475, 22.83], [2.296, 2.718, 24.604], [6.503, 6.254, 20.795], [8.924, 6.227, 23.114], [3.241, 2.597, 20.874], [-0.147, 2.724, 24.655], [0.482, 1.321, 19.938], [7.983, 4.171, 18.933], [2.117, 3.491, 15.936], [6.739, 7.381, 18.477], [1.717, 1.676, 17.242], [1.242, 4.876, 17.352], [4.817, 4.427, 19.728], [7.373, 0.752, 20.561], [4.786, 7.973, 22.82], [3.668, 6.223, 23.125], [2.263, 7.963, 22.64], [7.544, 2.731, 24.583], [7.551, 7.91, 20.348], [8.505, 2.731, 21.051], [0.064, 3.139, 17.576], [1.005, 7.972, 24.225], [1.003, 4.472, 24.231], [7.513, 4.477, 22.626], [1.002, 8.867, 19.747], [6.728, 4.354, 20.565], [7.513, 0.981, 22.626], [6.254, 0.978, 24.209], [9.208, 6.575, 20.874], [2.326, 0.783, 20.571], [7.544, 9.728, 24.576], [2.612, 4.627, 20.352], [3.504, 9.793, 20.997], [-0.472, 10.094, 19.053], [2.26, 4.465, 22.647], [-0.146, 9.725, 24.653], [3.67, 9.723, 23.117], [8.508, 1.076, 18.912], [1.005, 0.973, 24.227], [3.117, 1.028, 18.658], [-0.459, 7.978, 22.831], [4.471, 2.627, 18.938], [5.105, 9.727, 24.639], [7.545, 6.231, 24.578], [1.957, 6.117, 18.876], [7.515, 7.975, 22.624], [8.493, 7.841, 15.971], [5.326, 2.775, 17.132], [4.783, 0.977, 22.824], [8.124, 6.565, 17.383], [9.769, 3.015, 19.513], [-0.47, 5.931, 17.898], [0.373, 0.249, 17.416], [7.673, 3.103, 16.874], [1.361, 6.216, 15.803], [2.617, 6.964, 12.658], [3.998, 7.957, 19.771], [2.131, 2.112, 13.984], [2.794, 7.62, 14.816], [9.923, 6.925, 14.622], [6.255, 9.848, 16.926], [8.13, 1.611, 12.653], [0.332, 0.616, 13.176], [4.375, 4.292, 15.821], [0.577, 4.345, 20.139], [6.025, 2.196, 20.106]]}, "run_times": ["melt and quench of 2 cells with the learned potential PET-MAD, 64 runs (159 atoms): 3,173 to 6,071 s each on 4 vCPUs (AMD EPYC).", "r²SCAN relaxation, 127 runs (159 atoms): 117 to 1,198 s each on 16 vCPUs (AMD EPYC, Intel Xeon).", "HSE06 single point, 4 runs (159 atoms): 474 to 796 s each on 16 vCPUs (AMD EPYC, Intel Xeon)."]}